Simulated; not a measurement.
{"formula": "KCu3S2", "space_group": "C2/m", "property": "the band gap in LAK, TASK, mTASK or HLE17, semilocal stand-ins for a hybrid", "method": {"name": "a meta-GGA made for gaps, starting from the crystal as relaxed in r²SCAN", "program": "VASP 6.6.1", "settings": {"functional": "mTASK"}, "run_in": "mTASK", "in_general": "Each meta-GGA is self-consistent on the ground state's structure and magnetic order, without spin–orbit coupling. In our tests against measured gaps, mean errors for s–p semiconductors and wide-gap insulators were: TASK +0.1 and −0.5 eV, mTASK +0.4 and +0.5, LAK −0.2 and −2.4, HLE17 −0.3 and −1.7, and r²SCAN −0.6 and −2.5. All were low for oxides with empty d shells, and TASK averaged −0.7 in oxides and fluorides. VASP gives the levels, and our own scripts find the band edges. Any check in GPAW calls Libxc through a wrapper of our own for LAK and HLE17, and makes some of its PAW files afresh."}, "structure": {"cell": {"a": 14.52, "b": 3.869, "c": 8.246, "beta": 113.04}, "sites": [["K", "4i", 0.1338, 0, 0.0434], ["Cu", "4i", 0.0649, 0, 0.4115], ["Cu", "4i", 0.31, 0, 0.5799], ["Cu", "4i", 0.4061, 0, 0.3614], ["S", "4i", 0.1935, 0, 0.691], ["S", "4i", 0.4774, 0, 0.7589]], "relaxed_in": "r²SCAN", "starting_structure": "a measured one from the Crystallography Open Database"}, "values": {"band_gap_in_mTASK_in_eV": 1.66, "excess_of_the_least_direct_gap_over_the_band_gap_in_mTASK_in_eV": 0.06}, "notes_on_the_results": {"notes": ["Band gap in mTASK, by VASP, on the structure that r²SCAN gave: 1.66 eV, indirect, from the zone-boundary point k = (1, 0, −0.5) to Γ. The least direct gap is 1.72 eV, at Γ. Here k is in the reciprocal axes of the conventional cell.", "Band gap in r²SCAN itself, by our DFT code in the ground state: 0.77 eV, indirect, from the zone-boundary point k = (1, 0, −0.5) to Γ."]}, "run_times": {"this_calculation": ["VASP, mTASK ground state and band-edge search (12 atoms, 96 k-points): 13 min on 16 vCPUs (Intel Xeon)."]}}